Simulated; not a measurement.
{"formula": "Ba4Au3S", "space_group": "Pm", "property": "plasma frequency and Fermi velocity", "method": {"name": "r²SCAN", "program": "The DFT code and BoltzTraP2 26.3.1", "known_error": "In our tests on 28 metals, its plasma frequencies missed the measured ones by 13% in the median and were mostly too high, most of all in the magnets Fe and FeSn, at 1.7 and 2.6 times the measured."}, "notes": ["BoltzTraP2 interpolated the bands from 579 irreducible k-points. The sums over the Fermi surface are at 300 K, without spin–orbit coupling. The plasma frequency is Drude's, unscreened. All electrons are taken to have one mean free path λ, which isn't calculated. Correlations that make electrons heavier are left out."], "structure": {"cell": {"a": 6.501, "b": 4.786, "c": 8.964, "beta": 100.74}, "sites": [["Ba", "1a", 0, 0, 0], ["Ba", "1a", 0.0995, 0, 0.4819], ["Ba", "1b", 0.459, 0.5, 0.8047], ["Ba", "1b", 0.5737, 0.5, 0.3156], ["Au", "1a", 0.5146, 0, 0.0578], ["Au", "1a", 0.6427, 0, 0.6091], ["Au", "1b", 0.9222, 0.5, 0.7003], ["S", "1b", 0.0602, 0.5, 0.2525]], "relaxed_in": "r²SCAN", "starting_structure": "a calculated one from the Open Quantum Materials Database"}, "values": {"plasma_frequency_eV": 1.79, "rms_fermi_velocity_1e5_m_per_s": 3.69, "resistivity_times_mean_free_path_1e-16_ohm_m2": 59.7, "lowest_plasma_frequency_eV": 1.06, "highest_plasma_frequency_eV": 2.32, "resistivity_times_mean_free_path_along_best_axis_1e-16_ohm_m2": 33.4, "resistivity_times_mean_free_path_along_worst_axis_1e-16_ohm_m2": 170}, "ground_state": {"method": "r²SCAN", "program": "dft", "energy_above_hull_meV_per_atom": 94, "magnetic_order": "none"}, "notes_on_the_results": {"notes": ["The plasma frequency is 2.32 eV at 4° from a, 1.76 along b and 1.06 at 4° from the normal to the ab plane, with a root mean square of 1.79. On their own k-mesh, these sums have 0.31 states per eV and atom at the Fermi level.", "The resistivity times λ is 33.4 × 10⁻¹⁶ Ω m² at 3° from a, 69.2 along b and 170 at 3° from the normal to the ab plane, with a harmonic mean of 59.7.", "The remaining notes are on the crystal's structure and ground state.", "Spin–orbit coupling takes the ground state's density of states at the Fermi level from 0.35 to 0.42 per eV per atom."]}, "run_times": {"this_property": ["r²SCAN single point with band energies, 5 runs (8 atoms, 160 k-points): from 9 s (bands at 84 k-points) to 44 s (bands at 579 k-points) on 16 vCPUs, summing to 2.0 min.", "BoltzTraP2, band interpolation and Boltzmann transport, 3 runs (8 atoms, 4 bands): from 2 s (84 irreducible k-points) to 3 s (579 irreducible k-points) on 4 vCPUs (Intel Xeon), summing to 7 s.", "Together these used 33 vCPU-minutes."]}}